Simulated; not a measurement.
{"formula": "NiSO4", "space_group": "Pmn2_1", "property": "magnetic ground state among collinear orders", "method": {"name": "r²SCAN+U (U = 2.4 eV on Ni)", "program": "dft", "known_error": "On oxides and halides with a U in our tests, it told rightly whether a magnet has a net moment or is an antiferromagnet in 158 of 184, missed measured ordered moments by 0.3 μB on average, and gave an order to 10 of 11 that really have none. Its competing phases and elements may have used any of our builds. Put on one zero, their energies agreed within 0.13 meV per atom in nine of ten, but about one magnetic run in fifty ended in another state."}, "notes": ["The moments are spins alone, and a site's is that within a sphere whose radius is about 0.4 of its atom's shortest bond.", "In our tests on oxides of divalent Mn or Ni, the gap in r²SCAN with a U was mostly too narrow, by up to 1.8 eV."], "caution": "Some of these results are doubtful; see the notes after them.", "values": {"magnetic_order": "antiferromagnetic", "kind_of_order_is_decided_in_this_method": true, "net_moment_μB_per_formula_unit": 0.0, "site_moments_μB": {"Ni": [1.74, -1.74]}, "list_of_orders": [{"order": "the ground state's order (spins opposed in all of the Ni–Ni pairs at 3.73 Å, all at 4.71 Å and none at 5.76 Å)", "energy_meV_per_magnetic_atom": -10.2}, {"order": "spins opposed in half of the Ni–Ni pairs at 3.73 Å, all at 4.71 Å and all at 5.76 Å", "energy_meV_per_magnetic_atom": -9.6}, {"order": "spins opposed in half of the Ni–Ni pairs at 3.73 Å, none at 4.71 Å and all at 5.76 Å", "energy_meV_per_magnetic_atom": -9.5}, {"order": "spins opposed in half of the Ni–Ni pairs at 3.73 Å, none at 4.71 Å and none at 5.76 Å", "energy_meV_per_magnetic_atom": -6.7}, {"order": "parallel spins", "energy_meV_per_magnetic_atom": 0}]}, "structure": {"cell": {"a": 5.761, "b": 4.707, "c": 4.63}, "sites": [["Ni", "2a", 0, 0.0564, 0], ["S", "2a", 0, 0.6605, 0.4206], ["O", "2a", 0, 0.3658, 0.3295], ["O", "2a", 0, 0.6925, 0.734], ["O", "4b", 0.204, 0.8164, 0.2895]], "relaxed_in": "r²SCAN+U (U = 2.4 eV on Ni)", "starting_structure": "a calculated one from the Open Quantum Materials Database"}, "ground_state": {"method": "r²SCAN+U", "program": "dft", "energy_above_hull_meV_per_atom": 49}, "notes_on_the_results": {"notes": ["By their coarse meshes of k-points, the list's energies can be several meV off.", "The crystal lies 49 meV per atom above another structure of this formula, a measured one (COD 2310561) in space group Cmcm.", "Spins are opposed in all of the Ni–Ni pairs at 3.73 Å and in none at 4.63 Å. The spins form alternating (210) layers, 2.5 Å apart.", "This is the lowest state found from 11 collinear starts. The list's distances and energies, per Ni, are from rougher runs with fewer k-points, on the structure relaxed from parallel spins. With the full k-points, and relaxed only where that promised a gain, this state lies 10.2 meV per Ni below parallel spins. Relaxing this order promised next to no gain, so its structure is the one to which the parallel start relaxed. The list leaves out further states, from −6.6 up."]}}